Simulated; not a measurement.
{"reaction": "SnH3Br → SnH2Br + H", "what": "Loss of H from bromotrihydridotin as a radical, in the gas", "about": "Each species is calculated as one uncharged molecule in vacuum, in its lowest form found, whatever its form in a real solid, liquid or vapour. Molecules are chosen to fill series, and some have never been made.", "series": ["Loss of H from MH3Br as a radical, in the gas", "Loss of X from SnBrX3 as a radical, in the gas", "Loss of H from SnH3Z as a radical, in the gas", "Loss of H from SnHₙBr₄₋ₙ as a radical, in the gas"], "method": {"program": "The DFT code, in Gaussian basis sets, with all electrons and scalar relativity (X2C).", "structures": "Shapes, conformers and spins were searched with the learned potential OrbMol-v2. The lowest few of each spin were then relaxed in PBE0-D3(BJ), which also gave the harmonic vibrations. That used x2c-TZVPPall on C and H, and the energies' basis on other atoms.", "energies": "Single points on those structures, each with a search for lower electronic states, in x2c-TZVPPall (quadruple zeta from K on) with added diffuse functions, and with no counterpoise correction. Open shells are unrestricted, and so is a singlet where that lowers it. Each species has the spin that is lowest in ωB97M-V, which is the main method. ωB97M(2) is a double hybrid.", "CCSD(T)": "On restricted Hartree–Fock orbitals, in x2c-TZVPPall, plus MP2's change on going to x2c-QZVPPall with added diffuse functions. Hf to Hg instead have cc-pwCVTZ-PP and cc-pwCVQZ-PP, with core potentials. The valence is correlated, with any shells just under it, and the rest is frozen. It isn't extrapolated to a complete basis.", "thermal_terms": "An ideal gas at 1 bar, of rigid rotors with PBE0-D3(BJ)'s unscaled harmonic vibrations. The entropy of modes under about 100 cm⁻¹ is damped by Grimme's formula. Only one conformer counts, so entropies and free energies of floppy molecules are rough. All the methods share these terms, and the spin–orbit shift.", "charges_and_bond_orders": "Intrinsic charges and spin populations come from the DFT code's own form of intrinsic atomic orbitals, and bond orders are Wiberg–Mayer indices in similar orbitals.", "spin_orbit_coupling": "Its shift is that of self-consistent two-component PBE0, in a triple-zeta basis with spin–orbit core potentials on heavy atoms. A light degenerate radical has its first-order lowering instead, and a free F, Cl or Br atom has its hydride's shift plus that lowering (an atom's from the DFT code's built-in PBE atom)."}, "check_against_measurements": "On 36 measured main-group bond enthalpies (nearly all to H, halogens or alkyls, and none of them to Ga or In), ωB97M-V is off by a mean of 10 kJ/mol (3.1%), and passes the marks that were set beforehand. Its changes between like molecules are 18% off, and 40 of the 40 clear ones have the right sign. The other methods' mean errors are PBE0-D3(BJ) 4.7% on 39, r²SCAN-D4 5.4% on 39, ωB97M(2) 3.3%, CCSD(T) 3.3% on 38. Cases that the two ωB97M functionals were probably fitted to don't count for those.", "check_of_the_search": "Of 139 random reactions that were searched again, with 2.5 times the effort and other random starts, 0 of 263 species and 2 of 32 saddles came out over 4 kJ/mol lower. The largest fall in a barrier was 41 kJ/mol (13%). The reaction enthalpies moved by a mean of 0.1 kJ/mol (0.04%). That leaves out 1 whose repeat hadn't ended.", "products_less_reactants": {"enthalpy_at_298_K_kJ_per_mol": {"ωB97M-V": 308.1, "PBE0-D3(BJ)": 296.2, "r²SCAN-D4": 295.6, "ωB97M(2)": 311.7, "CCSD(T)": 311.9}, "agreement": "The 5 values agree on its sign. They span 16 kJ/mol, or 5% of ωB97M-V's.", "its_parts_kJ_per_mol": {"ωB97M-V electronic energy": 324.4, "spin–orbit shift": -0.4, "PBE0-D3(BJ) zero-point energy": -21.3, "heating to 298 K": 5.5}, "PBE0-D3(BJ)_entropy_at_298_K_J_per_mol_K": 125, "ωB97M-V_Gibbs_energy_at_1_bar_kJ_per_mol": {"298 K": 271, "500 K": 245, "700 K": 219}, "D3(BJ)_dispersion's_part_of_PBE0's_value_kJ_per_mol": 1.3}, "the_broken_bond_in_PBE0-D3(BJ)": {"ligand": "H", "distances_Å": {"Sn–H": 1.702}, "bond_order": 0.93, "relaxed_force_constant_N_per_m": 226, "ligand's_intrinsic_charge_e": -0.13, "ligand's_Bader_charge_e": -0.32, "electronic_energy_to_part_the_unrelaxed_fragments_kJ_per_mol": 312, "their_relaxation_afterwards_kJ_per_mol": {"the rest": -1, "the ligand": 0}}, "ceilings_on_the_rate": {"method": "A rough ceiling, as no path was searched: the equilibrium constant, times the rate at which the two products would rejoin if every collision of hard spheres 5 Å across did so, and at most kT/h. A barrier to rejoining, a change of spin or the need to line up makes the real rate lower, perhaps by powers of ten. It's the forward rate alone, in the high-pressure limit, so a small molecule at a reactor's pressure can be far slower, and a surface far faster. The rates aren't checked against measurements, and an error of 10 kJ/mol changes one 8-fold at 300 °C. The methods share their entropies, whose error can be tenfold too, and isn't in the spread.", "200 °C": {"log10_of_the_rate_per_s": {"ωB97M-V": -16.9, "PBE0-D3(BJ)": -15.5, "r²SCAN-D4": -15.5, "ωB97M(2)": -17.2, "CCSD(T)": -17.3}, "spread_across_methods_in_powers_of_ten": 1.8, "in_ωB97M-V": {"set_by": "the products' parting", "ΔH_kJ_per_mol": 310, "log10_of_the_prefactor_of_exp(−ΔH/RT)_per_s": 17.4}}, "300 °C": {"log10_of_the_rate_per_s": {"ωB97M-V": -10.9, "PBE0-D3(BJ)": -9.8, "r²SCAN-D4": -9.8, "ωB97M(2)": -11.2, "CCSD(T)": -11.3}, "spread_across_methods_in_powers_of_ten": 1.5, "in_ωB97M-V": {"set_by": "the products' parting", "ΔH_kJ_per_mol": 311, "log10_of_the_prefactor_of_exp(−ΔH/RT)_per_s": 17.4}}, "400 °C": {"log10_of_the_rate_per_s": {"ωB97M-V": -6.7, "PBE0-D3(BJ)": -5.8, "r²SCAN-D4": -5.8, "ωB97M(2)": -7.0, "CCSD(T)": -7.0}, "spread_across_methods_in_powers_of_ten": 1.3, "in_ωB97M-V": {"set_by": "the products' parting", "ΔH_kJ_per_mol": 311, "log10_of_the_prefactor_of_exp(−ΔH/RT)_per_s": 17.4}}}, "species": [{"species": "SnH3Br", "name": "bromotrihydridotin", "formula": "H3BrSn", "spin": "singlet", "starts_relaxed": {"by the learned potential": 16, "by DFT, until clearly higher": 3}, "in_PBE0-D3(BJ)": {"bonds_to_the_centre": [{"ligand": "H", "count": 3, "distances_Å": {"Sn–H": 1.702}, "bond_order": 0.93, "relaxed_force_constant_N_per_m": 226, "ligand's_intrinsic_charge_e": -0.13}, {"ligand": "Br", "count": 1, "distances_Å": {"Sn–Br": 2.482}, "bond_order": 0.89, "relaxed_force_constant_N_per_m": 186, "ligand's_intrinsic_charge_e": -0.35}], "angles_degrees": {"Br–Sn–H": [106], "H–Sn–H": [112]}, "centre's_charge_e": {"intrinsic": 0.74, "Bader": 1.5}, "dipole_moment_D": 2.28, "highest_filled_level_eV": -8.15, "orbital_gap_eV": 6.94, "zero_point_energy_kJ_per_mol": 54.9, "entropy_at_298_K_J_per_mol_K": 288, "strongest_harmonic_infrared_bands_[cm⁻¹,km/mol]": [[468, 30], [687, 222], [702, 123], [1968, 192], [1971, 133]], "atoms_Å": "Sn 0.000 0.000 0.000; H -0.180 -1.154 -1.238; H -1.464 0.782 0.378; H 0.766 -0.644 1.376; Br 1.518 1.751 -0.891"}}, {"species": "SnH2Br", "name": "bromodihydridotin", "formula": "H2BrSn", "spin": "doublet", "⟨S²⟩_in_ωB97M-V": 0.753, "starts_relaxed": {"by the learned potential": 16, "by DFT, until clearly higher": 3}, "in_PBE0-D3(BJ)": {"bonds_to_the_centre": [{"ligand": "H", "count": 2, "distances_Å": {"Sn–H": 1.725}, "bond_order": 0.93, "relaxed_force_constant_N_per_m": 200, "ligand's_intrinsic_charge_e": -0.12}, {"ligand": "Br", "count": 1, "distances_Å": {"Sn–Br": 2.491}, "bond_order": 0.97, "relaxed_force_constant_N_per_m": 179, "ligand's_intrinsic_charge_e": -0.32}], "angles_degrees": {"Br–Sn–H": [106], "H–Sn–H": [111]}, "centre's_charge_e": {"intrinsic": 0.56, "Bader": 1.15}, "centre's_intrinsic_spin_population": 0.78, "dipole_moment_D": 2.18, "highest_filled_level_eV": -6.56, "orbital_gap_eV": 2.89, "zero_point_energy_kJ_per_mol": 33.6, "entropy_at_298_K_J_per_mol_K": 298, "strongest_harmonic_infrared_bands_[cm⁻¹,km/mol]": [[252, 25], [536, 55], [676, 76], [1826, 95], [1873, 192]], "atoms_Å": "Sn 0.000 0.000 0.000; H 1.462 0.792 0.459; H -0.823 0.870 -1.241; Br 0.703 -2.150 -1.042"}}, {"species": "H", "name": "hydrogen atom", "formula": "H", "smiles": "[H]", "spin": "doublet", "⟨S²⟩_in_ωB97M-V": 0.75}], "run_times": ["search over shapes, conformers and spins, with the learned potential OrbMol-v2, 2 runs (4 to 5 atoms): 16 to 19 s each on 4 vCPUs (AMD EPYC).", "PBE0-D3(BJ) relaxations and vibrations, in the DFT code, 3 runs (1 to 5 atoms): 4 to 165 s each on 4 vCPUs (AMD EPYC, Intel Xeon).", "single points in four functionals, with PBE0's charges and bond orders, in the DFT code, 3 runs (1 to 5 atoms): 7 to 47 s each on 4 vCPUs (AMD EPYC, Intel Xeon).", "PBE0 single points without and with spin–orbit coupling, in the DFT code, 3 runs (1 to 5 atoms): 3 to 14 s each on 4 vCPUs (AMD EPYC).", "CCSD(T) in a triple-zeta basis, and MP2 in a quadruple-zeta one, in the DFT code, 2 runs (4 to 5 atoms): 17 to 19 s each on 8 vCPUs (AMD EPYC).", "CCSD(T) in a triple-zeta basis, and MP2 in a quadruple-zeta one, in the DFT code (1 atoms): 2 s on 4 vCPUs (AMD EPYC).", "PBE0-D3(BJ) single points of the two unrelaxed fragments, in the DFT code (4 atoms): 9 s on 4 vCPUs (AMD EPYC)."]}